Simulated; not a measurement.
{"material": "amorphous Zr₀.₈La₀.₂O₁.₉ on monolayer WSe₂", "family": "amorphous insulators on monolayer channels", "design": {"channel": "WSe2", "host": "Zr", "guest": "La", "share": 0.2, "nitrogen": 0}, "what": "one periodic stack of amorphous Zr₀.₈La₀.₂O₁.₉ and monolayer WSe₂, with two interfaces", "formula": "La8W12Zr32H8O80Se24", "method": "A stack is periodic, with one perfect trigonal prismatic sheet of 12 formula units between the two faces of a film of the insulator. The film was melted and quenched alone by the learned potential PET-MAD, with every mass set to 25 u, and four hydrogens on each face, which extra anions balance (two H₂O in an oxide). Restraints kept it within 21 Å, the anions apart, and each hydrogen on an anion near its face. That potential, with D3's dispersion, laid the sheet on the film and set the stack's height. Then r²SCAN+rVV10 relaxed its atoms for up to about eight steps at Γ, and r²SCAN at one other k-point lined up the sheet and the film's middle by the potentials at their atoms. The insulator's edges are medians over 6 cells of the glass alone, which PET-MAD quenched and r²SCAN relaxed. They are from PBE0 with 1/ε∞ of exact exchange, in one snapshot of PET-MAD's zero-point and 300 K vibrations. The sheet is cut from the 2H crystal, as r²SCAN+rVV10 relaxes that. Its edges are the free sheet's in HSE06, each moved as spin–orbit coupling moves r²SCAN's. The code is our DFT code, but for the crystal, the spin–orbit shifts and the glass's ε∞, which are VASP's.", "check_against_measurements": {"summary": "This method failed its check, against 20 barriers for holes by photoemission on MoS₂ and WS₂ of one or more layers. A change of insulator was 1.31 eV off (root mean square), where 0.5 was allowed and predicting no change gives 1.28. The values were 1.0 eV off, and the worst, one each of TiO₂ and ZnO, 2.5 eV. Three changes of channel on silica were 0.95 eV off, against 0.57. Six conduction edges by internal photoemission were from 0.4 eV too low to 1.4 eV too high. These figures are from before hydrogen was tethered to the anions in the melt. The channel's gap, which the barrier for electrons subtracts, is unchecked, as are the density, the permittivity and the bonds.", "properties": {}}, "caveats": ["The barriers rest on the dipoles of the film's faces, which the potential and the assumed amount of hydrogen set, and the standard errors leave that out. The potential feels no long-range field, and nothing keeps a film unpolarised. So a stack's barriers are for the film's middle, between faces whose own can differ by 2 eV. An insulator that is grown on a sheet may meet it quite differently, and its screening of the sheet's gap isn't included.", "A stack has a gap if r²SCAN gives it over 0.3 eV at its one k-point. The others are averaged in, and the mean is unsound if they are the majority.", "By our own rule, a cell is partly crystallised if its cations' strongest Bragg peak is over half a perfect crystal's. Glassy ones have 0.15 to 0.4 of it, and some lie between.", "The hybrid's gaps of these glasses can miss those of real films by about 2 eV either way. Silica's is 9.9 eV against a measured 8.9 (Afanas'ev and Stesmans, 2000).", "The quick quench leaves defects in some films, such as molecules of water, or silicon with under four anions."], "this_stack": {"electron_barrier_ev": 1.594, "hole_barrier_ev": 2.352, "r2scan_gap_at_one_k_point_ev": 2.259}, "mean_of_all_stacks": {"electron_barrier_ev": 1.833, "hole_barrier_ev": 2.112, "percent_with_a_gap": 100.0}, "partly_crystallised": false, "strongest_bragg_peak_of_the_cations": 0.312, "closest_pair_across_without_hydrogen": {"atoms": "Se–O", "angstrom": 2.99}, "hydrogens_on_no_anion": 0, "oxygens_with_two_or_more_hydrogens": 1, "quench_ps": 14.4, "structure_from_learned_potential": {"lattice_angstrom": [[11.424, 0.0, 0.0], [-5.712, 9.894, 0.0], [0.0, 0.0, 23.252]], "sites_fractional": [["W", 0.1578, 0.666, 0.0646], ["Se", 0.8245, 0.3326, 0.9944], ["Se", 0.8237, 0.3326, 0.1372], ["W", 0.3241, 0.9993, 0.0646], ["Se", 0.9906, 0.6651, 0.9935], ["Se", 0.9917, 0.6655, 0.1367], ["W", 0.1585, 0.1657, 0.0658], ["Se", 0.8237, 0.8306, 0.9952], ["Se", 0.8221, 0.8313, 0.1338], ["W", 0.3244, 0.4982, 0.0645], ["Se", 0.9931, 0.1687, 0.995], ["Se", 0.991, 0.1657, 0.1372], ["W", 0.4912, 0.8322, 0.0646], ["Se", 0.1571, 0.4981, 0.9932], ["Se", 0.1593, 0.5004, 0.1364], ["W", 0.4908, 0.3321, 0.0649], ["Se", 0.1573, 0.9994, 0.9934], ["Se", 0.1583, 0.9986, 0.1371], ["W", 0.654, 0.6612, 0.0645], ["Se", 0.3239, 0.331, 0.9932], ["Se", 0.3247, 0.3328, 0.137], ["W", 0.8238, 0.0011, 0.0649], ["Se", 0.4899, 0.6647, 0.9925], ["Se", 0.4901, 0.6642, 0.1359], ["W", 0.6578, 0.1654, 0.0654], ["Se", 0.3248, 0.8326, 0.993], ["Se", 0.3242, 0.833, 0.1353], ["W", 0.8237, 0.4988, 0.0655], ["Se", 0.492, 0.1656, 0.9934], ["Se", 0.4905, 0.1655, 0.1365], ["W", 0.9932, 0.8321, 0.0651], ["Se", 0.6575, 0.4972, 0.9931], ["Se", 0.6565, 0.4978, 0.1368], ["W", 0.991, 0.3333, 0.066], ["Se", 0.658, 0.9994, 0.9931], ["Se", 0.6573, 0.9986, 0.1367], ["O", 0.7296, 0.0197, 0.5825], ["Zr", 0.0564, 0.6582, 0.481], ["Zr", 0.257, 0.8143, 0.7862], ["O", 0.0308, 0.2169, 0.571], ["O", 0.9379, 0.8453, 0.2559], ["La", 0.746, 0.6576, 0.7411], ["La", 0.5801, 0.8724, 0.6547], ["Zr", 0.0737, 0.028, 0.7352], ["O", 0.4231, 0.7435, 0.3554], ["Zr", 0.5838, 0.0742, 0.7735], ["O", 0.1884, 0.8174, 0.2806], ["O", 0.8221, 0.5821, 0.2633], ["Zr", 0.3618, 0.7655, 0.437], ["O", 0.3869, 0.937, 0.3943], ["O", 0.6228, 0.3092, 0.5017], ["O", 0.3641, 0.6028, 0.4798], ["Zr", 0.3814, 0.9042, 0.3087], ["O", 0.7166, 0.9977, 0.7344], ["O", 0.7971, 0.7994, 0.5886], ["O", 0.6803, 0.0392, 0.8397], ["O", 0.2168, 0.1821, 0.7887], ["O", 0.3524, 0.6709, 0.6541], ["Zr", 0.1188, 0.9512, 0.3027], ["O", 0.0466, 0.7488, 0.5677], ["O", 0.3188, 0.4712, 0.847], ["Zr", 0.9047, 0.011, 0.5729], ["O", 0.1596, 0.8882, 0.7277], ["O", 0.3212, 0.2697, 0.3945], ["Zr", 0.3183, 0.3961, 0.4627], ["O", 0.9361, 0.1503, 0.3687], ["O", 0.1389, 0.3614, 0.4168], ["Zr", 0.1683, 0.5005, 0.6924], ["O", 0.722, 0.8608, 0.281], ["Zr", 0.9031, 0.1869, 0.7185], ["O", 0.3758, 0.7288, 0.7809], ["Zr", 0.4449, 0.6026, 0.7932], ["O", 0.9697, 0.0724, 0.6719], ["O", 0.3598, 0.1572, 0.5804], ["O", 0.1322, 0.6436, 0.7265], ["O", 0.1611, 0.6759, 0.4096], ["O", 0.918, 0.016, 0.8806], ["Zr", 0.6572, 0.2421, 0.3337], ["O", 0.0687, 0.3577, 0.7556], ["O", 0.9628, 0.1099, 0.7826], ["O", 0.536, 0.2573, 0.3945], ["Zr", 0.7784, 0.9416, 0.8142], ["O", 0.4044, 0.9886, 0.8134], ["O", 0.974, 0.7835, 0.3537], ["Zr", 0.3828, 0.3063, 0.7412], ["O", 0.6447, 0.7415, 0.8161], ["O", 0.1854, 0.5574, 0.2881], ["O", 0.4955, 0.2126, 0.7352], ["O", 0.8748, 0.9492, 0.4883], ["O", 0.2384, 0.1299, 0.6806], ["La", 0.7678, 0.3884, 0.6755], ["O", 0.8628, 0.3548, 0.3371], ["O", 0.9018, 0.4813, 0.4392], ["O", 0.3909, 0.0563, 0.4887], ["O", 0.5181, 0.4933, 0.4327], ["O", 0.671, 0.5445, 0.5271], ["O", 0.3144, 0.4053, 0.3138], ["O", 0.2266, 0.2169, 0.5001], ["O", 0.499, 0.6888, 0.5764], ["Zr", 0.9775, 0.3731, 0.5684], ["Zr", 0.8362, 0.6491, 0.5823], ["Zr", 0.453, 0.5422, 0.6418], ["O", 0.3324, 0.4722, 0.7212], ["O", 0.1309, 0.8805, 0.4651], ["O", 0.7163, 0.5295, 0.3678], ["O", 0.4783, 0.9819, 0.6994], ["Zr", 0.1105, 0.7459, 0.6586], ["Zr", 0.7168, 0.478, 0.451], ["O", 0.234, 0.4351, 0.6119], ["Zr", 0.2256, 0.9599, 0.5437], ["O", 0.1176, 0.5837, 0.6189], ["O", 0.7161, 0.1619, 0.4099], ["O", 0.8924, 0.2818, 0.8626], ["Zr", 0.9267, 0.3043, 0.4164], ["O", 0.7635, 0.2469, 0.7473], ["O", 0.8484, 0.4531, 0.5793], ["Zr", 0.5472, 0.3553, 0.5715], ["O", 0.2817, 0.9088, 0.6198], ["La", 0.1145, 0.281, 0.8463], ["O", 0.5382, 0.4736, 0.7747], ["La", 0.6303, 0.1062, 0.5071], ["La", 0.703, 0.9661, 0.3689], ["La", 0.0156, 0.5948, 0.3209], ["O", 0.7656, 0.7988, 0.3928], ["Zr", 0.7713, 0.7066, 0.3133], ["Zr", 0.9581, 0.8751, 0.4323], ["Zr", 0.3684, 0.6008, 0.2933], ["O", 0.1223, 0.122, 0.2791], ["O", 0.908, 0.6584, 0.6685], ["O", 0.8985, 0.8658, 0.765], ["Zr", 0.5005, 0.4105, 0.3441], ["O", 0.1068, 0.5149, 0.5147], ["O", 0.881, 0.6845, 0.4751], ["O", 0.5817, 0.3356, 0.2867], ["O", 0.5851, 0.686, 0.697], ["O", 0.9538, 0.3411, 0.6578], ["O", 0.5634, 0.5957, 0.303], ["O", 0.0946, 0.0184, 0.5755], ["O", 0.1272, 0.7378, 0.8495], ["O", 0.4138, 0.3483, 0.6522], ["O", 0.119, 0.0372, 0.3853], ["O", 0.6582, 0.5116, 0.6342], ["O", 0.5658, 0.8824, 0.4595], ["O", 0.869, 0.2573, 0.5003], ["La", 0.6264, 0.7208, 0.4937], ["Zr", 0.2235, 0.2363, 0.5882], ["Zr", 0.141, 0.226, 0.3498], ["O", 0.2777, 0.7774, 0.5171], ["O", 0.5893, 0.2225, 0.6217], ["Zr", 0.2886, 0.6302, 0.566], ["O", 0.4076, 0.4159, 0.5505], ["O", 0.3279, 0.0569, 0.3215], ["O", 0.5837, 0.0528, 0.3026], ["O", 0.4387, 0.7912, 0.2465], ["Zr", 0.3365, 0.0926, 0.412], ["Zr", 0.4021, 0.0963, 0.6617], ["H", 0.9179, 0.8592, 0.217], ["H", 0.797, 0.9274, 0.2587], ["H", 0.7443, 0.4904, 0.2643], ["H", 0.5363, 0.8378, 0.2425], ["H", 0.1274, 0.7597, 0.8894], ["H", 0.8797, 0.3276, 0.8303], ["H", 0.8976, 0.968, 0.9166], ["H", 0.8098, 0.1895, 0.8608]]}, "structure_after_r2scan": {"lattice_angstrom": [[11.424, 0.0, 0.0], [-5.712, 9.894, 0.0], [0.0, 0.0, 23.252]], "sites_fractional": [["W", 0.1229, 0.6424, 0.065], ["Se", 0.7892, 0.3096, 0.9947], ["Se", 0.7888, 0.3097, 0.1384], ["W", 0.2906, 0.9761, 0.0651], ["Se", 0.9557, 0.6419, 0.9933], ["Se", 0.9581, 0.6435, 0.1375], ["W", 0.1228, 0.1426, 0.066], ["Se", 0.7881, 0.8075, 0.9943], ["Se", 0.7879, 0.8079, 0.1356], ["W", 0.2888, 0.4751, 0.0652], ["Se", 0.957, 0.1462, 0.9949], ["Se", 0.9561, 0.1425, 0.1382], ["W", 0.4572, 0.8086, 0.0656], ["Se", 0.1219, 0.4747, 0.9934], ["Se", 0.1235, 0.4771, 0.1376], ["W", 0.4565, 0.3086, 0.0656], ["Se", 0.1235, 0.9763, 0.9936], ["Se", 0.1247, 0.976, 0.1371], ["W", 0.6205, 0.639, 0.0652], ["Se", 0.289, 0.3081, 0.9936], ["Se", 0.2897, 0.3091, 0.1376], ["W", 0.7897, 0.9772, 0.0652], ["Se", 0.4556, 0.6414, 0.9932], ["Se", 0.455, 0.64, 0.1374], ["W", 0.6226, 0.1422, 0.0659], ["Se", 0.2911, 0.8094, 0.9936], ["Se", 0.2899, 0.8089, 0.1367], ["W", 0.7896, 0.4767, 0.0662], ["Se", 0.4573, 0.1427, 0.9935], ["Se", 0.4558, 0.1418, 0.1379], ["W", 0.9574, 0.8087, 0.0652], ["Se", 0.6229, 0.4745, 0.9934], ["Se", 0.622, 0.4748, 0.138], ["W", 0.9561, 0.3103, 0.0666], ["Se", 0.6229, 0.9761, 0.9934], ["Se", 0.6235, 0.9759, 0.1373], ["O", 0.7332, 0.0195, 0.5826], ["Zr", 0.0638, 0.6634, 0.4805], ["Zr", 0.2747, 0.8245, 0.7854], ["O", 0.0334, 0.2192, 0.5743], ["O", 0.9445, 0.8549, 0.2557], ["La", 0.7566, 0.6645, 0.7393], ["La", 0.5839, 0.8755, 0.6566], ["Zr", 0.0838, 0.0339, 0.7366], ["O", 0.4312, 0.7523, 0.3549], ["Zr", 0.5952, 0.0788, 0.7752], ["O", 0.1975, 0.8273, 0.2798], ["O", 0.8304, 0.5903, 0.2626], ["Zr", 0.371, 0.7757, 0.4363], ["O", 0.3952, 0.9456, 0.3933], ["O", 0.6295, 0.3149, 0.5011], ["O", 0.3732, 0.612, 0.4791], ["Zr", 0.3916, 0.9142, 0.3072], ["O", 0.7254, 0.002, 0.7355], ["O", 0.808, 0.8033, 0.5914], ["O", 0.6937, 0.0461, 0.8414], ["O", 0.229, 0.1905, 0.7891], ["O", 0.3595, 0.6748, 0.6528], ["Zr", 0.1269, 0.9591, 0.3027], ["O", 0.054, 0.7521, 0.5685], ["O", 0.3301, 0.4829, 0.8443], ["Zr", 0.9112, 0.0137, 0.5738], ["O", 0.1669, 0.8907, 0.7282], ["O", 0.3313, 0.2794, 0.3947], ["Zr", 0.3288, 0.408, 0.4617], ["O", 0.9462, 0.1574, 0.3704], ["O", 0.1496, 0.3741, 0.4149], ["Zr", 0.1763, 0.5029, 0.6915], ["O", 0.7247, 0.8673, 0.2803], ["Zr", 0.9124, 0.1914, 0.7197], ["O", 0.4033, 0.7504, 0.7789], ["Zr", 0.4599, 0.6137, 0.7908], ["O", 0.9788, 0.076, 0.6736], ["O", 0.3649, 0.1616, 0.5794], ["O", 0.1527, 0.6525, 0.7262], ["O", 0.1694, 0.6829, 0.4094], ["O", 0.9311, 0.0106, 0.8818], ["Zr", 0.6704, 0.2538, 0.3324], ["O", 0.0779, 0.3631, 0.7557], ["O", 0.9727, 0.1161, 0.7842], ["O", 0.5477, 0.2689, 0.3933], ["Zr", 0.7899, 0.9458, 0.8164], ["O", 0.417, 0.9992, 0.815], ["O", 0.9832, 0.7917, 0.3533], ["Zr", 0.3935, 0.3135, 0.7402], ["O", 0.6563, 0.7467, 0.8169], ["O", 0.1965, 0.5683, 0.2848], ["O", 0.5096, 0.2232, 0.7329], ["O", 0.8799, 0.9502, 0.4892], ["O", 0.2481, 0.1334, 0.682], ["La", 0.7685, 0.3864, 0.676], ["O", 0.8757, 0.3643, 0.3356], ["O", 0.909, 0.4871, 0.4389], ["O", 0.3971, 0.0636, 0.4875], ["O", 0.5303, 0.5033, 0.4326], ["O", 0.6801, 0.5499, 0.5273], ["O", 0.3242, 0.4153, 0.3142], ["O", 0.2251, 0.2303, 0.4996], ["O", 0.5081, 0.6942, 0.5762], ["Zr", 0.9859, 0.3793, 0.5695], ["Zr", 0.8444, 0.6519, 0.5827], ["Zr", 0.4614, 0.5464, 0.6402], ["O", 0.3409, 0.477, 0.7196], ["O", 0.1367, 0.8836, 0.4655], ["O", 0.7255, 0.5376, 0.3667], ["O", 0.4831, 0.9865, 0.7015], ["Zr", 0.1199, 0.7493, 0.6591], ["Zr", 0.7228, 0.4838, 0.45], ["O", 0.242, 0.4397, 0.6099], ["Zr", 0.2339, 0.9639, 0.5435], ["O", 0.1235, 0.5853, 0.619], ["O", 0.7261, 0.1735, 0.4092], ["O", 0.9048, 0.291, 0.8646], ["Zr", 0.9374, 0.3132, 0.4167], ["O", 0.7741, 0.2526, 0.7498], ["O", 0.8533, 0.4545, 0.5798], ["Zr", 0.5549, 0.3609, 0.5708], ["O", 0.2911, 0.9134, 0.6198], ["La", 0.1284, 0.2916, 0.8463], ["O", 0.5494, 0.4807, 0.7733], ["La", 0.6411, 0.1141, 0.5075], ["La", 0.7131, 0.9762, 0.3689], ["La", 0.025, 0.6029, 0.3197], ["O", 0.7753, 0.8084, 0.3918], ["Zr", 0.7786, 0.7154, 0.3123], ["Zr", 0.9675, 0.8814, 0.4322], ["Zr", 0.3782, 0.6103, 0.2922], ["O", 0.1308, 0.1299, 0.2795], ["O", 0.9163, 0.6562, 0.6694], ["O", 0.9076, 0.8714, 0.7657], ["Zr", 0.5099, 0.4184, 0.3428], ["O", 0.1145, 0.5207, 0.5148], ["O", 0.8874, 0.6897, 0.4748], ["O", 0.5906, 0.3441, 0.2855], ["O", 0.5895, 0.6893, 0.6978], ["O", 0.9599, 0.3441, 0.6589], ["O", 0.5727, 0.6031, 0.3015], ["O", 0.1024, 0.0235, 0.5738], ["O", 0.1531, 0.7374, 0.8512], ["O", 0.4217, 0.3513, 0.651], ["O", 0.13, 0.0457, 0.3857], ["O", 0.6643, 0.5171, 0.6343], ["O", 0.5753, 0.8921, 0.4587], ["O", 0.8799, 0.2636, 0.5004], ["La", 0.6376, 0.7295, 0.4934], ["Zr", 0.2298, 0.242, 0.5861], ["Zr", 0.1505, 0.2345, 0.35], ["O", 0.2862, 0.7843, 0.5172], ["O", 0.5956, 0.2231, 0.6193], ["Zr", 0.2967, 0.6357, 0.5651], ["O", 0.4181, 0.4225, 0.5491], ["O", 0.3373, 0.0662, 0.3203], ["O", 0.5941, 0.0641, 0.3021], ["O", 0.45, 0.8037, 0.2459], ["Zr", 0.3493, 0.1026, 0.4103], ["Zr", 0.4095, 0.1015, 0.6613], ["H", 0.9263, 0.8781, 0.2184], ["H", 0.7942, 0.9345, 0.2559], ["H", 0.7518, 0.4989, 0.2637], ["H", 0.5483, 0.847, 0.2449], ["H", 0.1792, 0.7513, 0.8912], ["H", 0.8897, 0.3348, 0.8321], ["H", 0.9274, 0.95, 0.9116], ["H", 0.8229, 0.1986, 0.8633]]}, "definitions": "The barrier for holes is the channel's valence edge less the insulator's, and that for electrons is the insulator's conduction edge less the channel's. By our own rule, the glass's valence edge passes over one filled level for every 20 anions, which in oxides usually puts it 0.2 to 0.7 eV under the highest, and with nitrogen can put it further. Its conduction edge passes over up to as many empty levels that are spread over fewer than ten atoms.", "run_times": ["r²SCAN and HSE06 on the channel in our DFT code, 2 runs (3 to 12 atoms): 24 to 45 s each on 16 vCPUs (AMD EPYC, Intel Xeon).", "melt, quench and vibrations of the glass with PET-MAD, 6 runs (87 atoms): 1,608 to 2,473 s each on 4 vCPUs (AMD EPYC).", "r²SCAN relaxation of the glass in our DFT code, 6 runs (87 atoms): 138 to 310 s each on 16 vCPUs (AMD EPYC, Intel Xeon).", "levels of the glass in our DFT code, once with HSE06 and twice with dielectric-dependent PBE0, 6 runs (87 atoms): 218 to 367 s each on 16 vCPUs (AMD EPYC, Intel Xeon).", "melt and quench of the film with PET-MAD, 16 runs (128 atoms): 1,091 to 3,009 s each on 4 vCPUs (AMD EPYC, Intel Xeon).", "relaxation of the sheet on the film with PET-MAD and D3, 16 runs (164 atoms): 235 to 775 s each on 4 vCPUs (AMD EPYC, Intel Xeon).", "r²SCAN+rVV10 relaxation of the stack in our DFT code, 16 runs (164 atoms): 88 to 210 s each on 16 vCPUs (AMD EPYC, Intel Xeon)."]}